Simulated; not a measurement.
{"formula": "C7H7BrN2S", "space_group": "P-1", "property": "effective masses", "method": {"name": "r²SCAN+rVV10 without spin–orbit coupling or phonons, as the bare bands' conductivity masses, averaged over each edge's carriers at 300 K", "program": "The DFT code and BoltzTraP2 26.3.1"}, "notes": ["A carrier's mass is the harmonic mean over directions.", "The distance to the next band is the least at one k-point, among the states within 0.1 eV of the edge.", "Coordinates of k are in the reciprocal axes of the conventional cell.", "The remaining notes are on the crystal's structure and ground state.", "In a crystal of molecules, the gap in r²SCAN+rVV10 was typically 35 to 45% narrower than by G₀W₀ in our tests."], "caution": "Some of these results are doubtful; see the notes after them.", "values": {"electron_mass_mₑ": 3.8, "electron_masses_by_direction_mₑ": {"at 13° from [11−1]": 1.9, "at 22° from the normal to the ac plane": 4.8, "at 27° from the normal to the bc plane": 22}, "electron_density_of_states_mass_mₑ": 5.4, "effective_density_of_conduction_states_at_300_K_per_cm3": 3.1e+20, "conduction_bottom_at": "zone-boundary point k = (0.5, 0, −0.5)", "distance_to_the_next_conduction_band_eV": 0.12, "hole_mass_mₑ": 6.5, "hole_masses_by_direction_mₑ": {"at 5° from [101]": 3.4, "at 21° from [1−1−1]": 9.4, "at 8° from [110]": 16}, "hole_density_of_states_mass_mₑ": 8.5, "effective_density_of_valence_states_at_300_K_per_cm3": 6.2e+20, "valence_top_at": "near k = (−0.36, 0.5, 0.22)", "distance_to_the_next_valence_band_eV": 0.0}, "structure": {"cell": {"a": 5.342, "b": 8.518, "c": 9.373, "alpha": 102.33, "beta": 92, "gamma": 95.26}, "sites": [["C", "2i", 0.071, 0.2738, 0.0113], ["C", "2i", 0.0955, 0.9466, 0.2431], ["C", "2i", 0.1294, 0.1512, 0.7619], ["C", "2i", 0.1578, 0.8187, 0.9918], ["C", "2i", 0.2158, 0.2616, 0.8908], ["C", "2i", 0.2375, 0.9302, 0.1202], ["C", "2i", 0.3719, 0.2614, 0.5829], ["H", "2i", 0.1113, 0.4052, 0.6777], ["H", "2i", 0.1604, 0.0335, 0.3425], ["H", "2i", 0.2676, 0.8049, 0.8957], ["H", "2i", 0.3278, 0.4983, 0.5811], ["H", "2i", 0.3365, 0.0246, 0.5968], ["H", "2i", 0.3945, 0.3342, 0.8957], ["H", "2i", 0.4141, 1.0053, 0.1256], ["N", "2i", 0.266, 0.3985, 0.6185], ["N", "2i", 0.2797, 0.1363, 0.6393], ["S", "2i", 0.3842, 0.7564, 0.5296], ["Br", "2i", 0.2046, 0.415, 0.1883]], "relaxed_in": "r²SCAN+rVV10", "starting_structure": "a measured one from the Crystallography Open Database"}, "ground_state": {"method": "r²SCAN+rVV10", "program": "dft", "energy_above_hull_meV_per_atom": 240, "magnetic_order": "none"}, "notes_on_the_results": {"notes": ["A check of the slopes at some points suggests that the interpolation makes the holes about 8% too heavy."], "on_the_method": {"known_error": "We have no test on crystals of molecules or on bands as narrow as its electrons' and holes', whose masses depend strongly on the functional, and whose real carriers often hop as small polarons."}}, "run_times": {"this_property": ["r²SCAN+rVV10 single point with band energies, 6 runs (36 atoms, 24 k-points): from 4 s (bands at 2 k-points) to 24 s (bands at 320 k-points) on 16 vCPUs (AMD EPYC), summing to 1.7 min.", "BoltzTraP2, band interpolation and Boltzmann transport (36 atoms, 8 bands, 587 irreducible k-points): 6 s on 4 vCPUs (Intel Xeon).", "Together these used 28 vCPU-minutes."]}}